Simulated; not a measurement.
{"formula": "Ca2BiCrO6", "space_group": "P2_1/m", "property": "lattice thermal conductivity", "of": {"temperature_K": 600}, "method": {"name": "the phonons' Boltzmann equation with three-phonon, four-phonon and isotope scattering but none by spins, and wave-like tunnelling between branches, on forces from r²SCAN+U", "program": "The DFT code, phono3py 4.13 and FourPhonon 1.3, with our own scripts for the force constants", "known_error": "In our test of r²SCAN near 300 K on 7 crystals with such strongly damped phonons, it was typically a factor of 1.4 from the measured value, and mostly too low. None of those was a metal or a magnet, or held hydrogen."}, "notes": ["The crystal is taken as perfectly ordered, and any mixing of its elements on one kind of site, as in a solid solution, would usually lower the conductivity, and greatly if their masses differ widely.", "The conductivity is a mean over directions, for the perfect lattice as it is at 0 K, whether or not that survives to this temperature.", "The force constants were fitted to the forces in 70 randomly displaced supercells, with Born charges found by perturbation theory with PBEsol+U, on the crystal as relaxed in that, with a U of 2.8 eV on Cr.", "The forces are those of the antiferromagnetic state that was calculated, at 0 K. Heat that the spins carry is left out, and so is their scattering of phonons. That scattering would lower the lattice's part, above all where the spins are disordered. In our test at 300 K, MnF₂, MnO and MnTe, and NiO and Fe₂O₃ with a U, came out at 0.7 to 1.4 times their measured conductivities, but Cr₂O₃ at 3.4 times.", "The strongest bonds set the cubic forces' share, which says little of a loosely held atom.", "The carriers' medians are weighted by the heat that each mode carries, and that of the free path needn't be the product of the other two. These medians follow whichever modes still carry the heat, so more scattering can raise them.", "Branches are counted from the lowest at each wavevector.", "The phonons' mesh has 315 wavevectors, and a listed mode's share of the heat is that of all its equivalent wavevectors together. The modes nearest Γ also stand for the longer waves that the mesh misses, so their shares, and those of the lowest frequencies, depend on the mesh. The four-phonon rates are sampled at random, so the lifetime and share of a mode that is scattered mostly that way can be far off.", "Tunnelling between branches is in the conductivity, and is left out of the shares of the heat and of the medians.", "An element's sites are numbered in the order in which the structure lists them.", "The heat capacity and the diffusivity too are the vibrations' alone.", "Wavevectors q are in the reciprocal axes of the conventional cell.", "The vibrations are calculated without spin–orbit coupling, which can shift them with such heavy atoms.", "The remaining notes are on the crystal's structure and ground state.", "In our tests on oxides, the gap in r²SCAN with a U missed measured ones by 0.5 eV on average, and was about as often too wide as too narrow.", "r²SCAN+U can choose the wrong magnetic order, or give one to a crystal that really has none."], "caution": "Some of these results are doubtful; see the notes after them.", "values": {"conductivity_W_per_m_K": 2.1, "conductivity_by_axis_W_per_m_K": {"a": 1.9, "b": 2.2, "c": 2.0}, "isotopically_pure_conductivity_W_per_m_K": 2.1, "conductivity_in_100_nm_grains_W_per_m_K": 1.8, "conductivity_by_axis_within_one_100_nm_grain_W_per_m_K": {"a": 1.6, "b": 2.0, "c": 1.8}, "frequency_below_which_heat_is_carried_in_100_nm_grains_cm-1": {"50%": 67, "90%": 311}, "percent_of_heat_by_the_lowest_three_branches_in_100_nm_grains": 71, "lattice_thermal_diffusivity_mm2_per_s": 0.64, "isochoric_heat_capacity_MJ_per_m3_K": 3.19, "heat_carriers": {"median_free_path_nm": 15, "median_speed_km_per_s": 3.2, "median_lifetime_ps": 3.6, "percent_of_heat_capacity_that_carries_half_the_heat": 0.35}, "frequency_below_which_heat_is_carried_cm-1": {"50%": 61, "90%": 275}, "percent_of_heat_by_frequency_cm-1": {"0 to 50": 36, "50 to 100": 42, "100 to 150": 6, "150 to 200": 3, "200 to 250": 2, "250 to 300": 3, "300 to 350": 2, "350 to 400": 1, "400 to 450": 1, "over 450": 4}, "percent_of_heat_by_branch": {"1": 26, "2": 23, "3": 28, "4": 2, "5": 2, "6": 1, "7 to 60": 19}, "modes_that_carry_the_most_heat": [{"branch": 3, "at": "q = (0, 0, 1/7)", "equivalent_wavevectors": 2, "frequency_cm-1": 57, "speed_km_per_s": 6.4, "lifetime_ps": 9.2, "percent_of_heat": 6.1}, {"branch": 3, "at": "q = (1/9, 0, 0)", "equivalent_wavevectors": 2, "frequency_cm-1": 43, "speed_km_per_s": 6.1, "lifetime_ps": 12, "percent_of_heat": 5.0}, {"branch": 3, "at": "q = (0, 1/5, 1/7)", "equivalent_wavevectors": 4, "frequency_cm-1": 77, "speed_km_per_s": 6.0, "lifetime_ps": 3.6, "percent_of_heat": 3.4}, {"branch": 1, "at": "q = (1/9, 0, 0)", "equivalent_wavevectors": 2, "frequency_cm-1": 23, "speed_km_per_s": 3.3, "lifetime_ps": 26, "percent_of_heat": 3.4}, {"branch": 1, "at": "q = (0, 1/5, 0)", "equivalent_wavevectors": 2, "frequency_cm-1": 27, "speed_km_per_s": 3.2, "lifetime_ps": 20, "percent_of_heat": 3.3}, {"branch": 3, "at": "q = (1/9, 1/5, 0)", "equivalent_wavevectors": 4, "frequency_cm-1": 66, "speed_km_per_s": 5.7, "lifetime_ps": 3.5, "percent_of_heat": 2.9}, {"branch": 3, "at": "q = (0, 1/5, 0)", "equivalent_wavevectors": 2, "frequency_cm-1": 53, "speed_km_per_s": 6.1, "lifetime_ps": 4.2, "percent_of_heat": 2.4}, {"branch": 2, "at": "q = (0, 1/5, 0)", "equivalent_wavevectors": 2, "frequency_cm-1": 33, "speed_km_per_s": 3.8, "lifetime_ps": 10, "percent_of_heat": 2.4}], "heat_capacity_weighted_anharmonic_linewidth_percent_of_frequency": 7.9, "that_linewidth_without_four_phonon_scattering_percent": 4.7, "cubic_forces_at_classical_thermal_displacements_percent_of_harmonic": 23, "four_phonon_percent_of_heat_carrying_phonons_scattering": 19, "tunnelling_percent_of_conductivity": 34}, "structure": {"cell": {"a": 5.441, "b": 7.956, "c": 5.654, "beta": 89.84}, "sites": [["Ca", "2e", 0.0198, 0.25, 0.4243], ["Ca", "2e", 0.4917, 0.25, 0.9542], ["Cr", "2a", 0, 0, 0], ["Bi", "2d", 0.5, 0, 0.5], ["O", "2e", 0.614, 0.25, 0.542], ["O", "2e", 0.9052, 0.25, 0.0328], ["O", "4f", 0.1912, 0.0554, 0.7034], ["O", "4f", 0.2983, 0.056, 0.1963]], "relaxed_in": "r²SCAN+U (U = 1 eV on Cr)", "starting_structure": "a guess, made by putting other elements into a known structure and scaling its cell"}, "ground_state": {"method": "r²SCAN+U", "program": "dft", "energy_above_hull_meV_per_atom": 117, "magnetic_order": "antiferromagnetic"}, "notes_on_the_results": {"notes": ["The conductivity would be 20% higher without four-phonon scattering, and unchanged in the relaxation-time approximation.", "Our own correction for the longest sound waves, which phono3py's mesh samples poorly, gives 13% of the conductivity.", "The grains' walls are taken to scatter every phonon. The conductivity in grains includes 0.70 W/(m K) of tunnelling, which was calculated again with the walls' scattering added to the modes' widths. The values by axis within one grain include tunnelling.", "Tunnelling isn't calculated again for the mean values without four-phonon scattering and with one isotope of each element, but is held at 0.70 W/(m K).", "By the fitted force constants, the lowest optical mode at Γ is 88 cm⁻¹, with 49% of its kinetic energy on Bi, 31% on O (22% on O3) and 12% on Ca (10% on Ca1); and the lowest mode of the waves that double the cell, at q = (0, 1/2, 0), is 65 cm⁻¹, moving the atoms mostly along a, with 55% of its kinetic energy on Bi, 22% on O and 14% on Ca. A mode can be low because its atoms are heavy, so these shares needn't show which atom is held most loosely.", "At 600 K its phonons are strongly damped. Heat then also shifts their frequencies, which is left out, and can change the value by a third or more.", "A separate calculation of its harmonic spectrum, by frozen waves, found no imaginary mode at its own wavevectors.", "The remaining notes are on the crystal's structure and ground state.", "The crystal lies 117 meV per atom above another structure of this formula, one from OQMD in space group Cmc2_1."]}, "run_times": {"this_property": ["Drawing of randomly displaced supercells: 2 s on 4 vCPUs (AMD EPYC).", "r²SCAN+U single point, 74 runs (spin-polarised): from 10 s (60 atoms, 6 k-points) to 2.7 min (100 atoms, 12 k-points) on 16 vCPUs, summing to 65 min.", "PBEsol+U single point (20 atoms, 36 k-points, spin-polarised): 28 s on 4 vCPUs (Intel Xeon).", "PBEsol+U single point, 2 runs (20 atoms, spin-polarised): 25 s (150 k-points) and 47 s (192 k-points) on 16 vCPUs (Intel Xeon).", "PBEsol+U relaxation (20 atoms, 72 k-points, spin-polarised, 5 steps): 11 s on 16 vCPUs (AMD EPYC).", "PBEsol+U single point with band energies, 2 runs (20 atoms, 150 k-points, spin-polarised): 37 s (bands at 17 k-points) and 75 s (bands at 279 k-points) on 16 vCPUs (Intel Xeon).", "PBEsol+U DFPT permittivity and Born charges with their ground state (20 atoms, 150 k-points, further k-points of its own for the field's response, spin-polarised): 3.4 min on 16 vCPUs (AMD EPYC).", "phono3py and FourPhonon, phonon Boltzmann transport with three-phonon scattering and randomly sampled four-phonon processes, after a fit of force constants to given forces (20 atoms, 315 three-phonon q-points): 5.4 min on 16 vCPUs (Intel Xeon).", "Together these used 21 vCPU-hours."]}}